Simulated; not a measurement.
{"property": "adsorption energy", "adsorbate": "Si2Cl6", "adsorbate_name": "hexachlorodisilane", "adsorbate_formula": "Cl6Si2", "surface": "bare CoSi₂(111), ending in a Si–Co–Si trilayer", "series": ["Adsorption of Si2Cl6 on bare silicides and aluminides, changing the compound"], "definition": "The energy of the slab with one adsorbate, less those of the relaxed clean slab and the free adsorbate, so that a negative one means binding. It has no zero-point, thermal or spin–orbit term.", "method": "Plane-wave PAW DFT, with a dipole correction and Gaussian smearing of 0.2 eV, extrapolated to none. r²SCAN+rVV10 relaxed the slabs at a cutoff of 570 eV with a shifted 3×3 mesh. rev-vdW-DF2 and vdW-DF2 each relaxed the lowest structure and its references again, with no search of its own (so a looser form may be lower in it) and with the slab scaled to its own lattice, at 510 eV (570 for vdW-DF2). The free adsorbate is in a box, at Γ with 0.01 eV of smearing. The DFT code's cutoffs are the middle of a smooth edge, and its single points have its search for lower electronic states. The slab's runs have no spin.", "slab": "The slab was cut from the bulk crystal, with 3 Si–Co–Si trilayers. The lowest is held at the bulk's places. Its cell has 54 Si and 27 Co, and one adsorbate on one side, which is 0.91 per nm².", "search": "The learned potential PET-MAD with D3 and another learned potential proposed poses from 240 starts and 48 further moves. DFT took a few steps in 13 trials, and went on to relax 5. The search was for the whole molecule, and didn't look for its reactions, whose products may lie much lower. Starts were put in contact, so a barrier may lie between the gas and a structure here.", "known_errors": "This sort of face wasn't checked against measurements. On others r²SCAN+rVV10 mostly bound small adsorbates too strongly, with mean errors of 23% for atoms, radicals and CO on bare metals, 31% for other molecules there and 41% on bare conducting compounds. Against the RPA on its own structures, on Cu, Ru, Mo and TiN, r²SCAN+rVV10 bound molecules more strongly by 0.42 eV on average (44%, in 38 cases), and atoms and radicals by 0.45 eV (12%, in 17). rev-vdW-DF2 did so by 21% and 13%. In 70 random cases, two searches that were at least as thorough as this one differed by over 0.05 eV in five (by up to 1.2 eV, or about 50%), and in a sixth only one of them found a minimum with the molecule whole. So a lower structure is missed in a few per cent or more. In 25 cases, 1.3 to 2 times the area moved the energy by 0.02 eV on average (1%), and 0.19 at most. On ten metallic faces two more held layers moved CO's and O's energies by 0.06 eV on average (2%), and by 0.13 at most.", "adsorption_energy_eV": {"r²SCAN+rVV10": -0.5, "rev-vdW-DF2": -0.47, "vdW-DF2": -0.46}, "agreement": "The 3 functionals agree on the sign. They span 0.04 eV, or 8% of r²SCAN+rVV10's value.", "lower_product_from_another_start": {"about": "So in r²SCAN+rVV10 the whole adsorbate is at best metastable. The barrier to this wasn't calculated and may be high, and other products may lie lower.", "binding": "It is split into Cl5Si2 (bonded to the surface's Co) and Cl (bonded to the surface's Co and Si). Within the adsorbate 1 Si–Cl bond opened.", "energy_from_the_same_zero_eV": {"r²SCAN+rVV10": -1.59, "rev-vdW-DF2": -1.41, "vdW-DF2": -0.56}}, "log10_of_the_desorption_rate_per_s": {"about": "Only an estimate, which takes the binding energy for the barrier. Its prefactor of 1e16 per second is assumed, and could be off by two or three powers of ten. Each 0.1 eV of error in the energy is about another, and r²SCAN+rVV10 mostly binds too strongly, so the true rate is probably higher, and may lie outside the range. A reaction may come first.", "150 °C": {"r²SCAN+rVV10": 10, "range_over_the_functionals": [10, 11]}, "300 °C": {"r²SCAN+rVV10": 12, "range_over_the_functionals": [12, 12]}}, "in_r²SCAN+rVV10": {"geometry": {"about": "A bond here is a distance within 0.4 Å of the sum of two covalent radii, or 0.3 Å with H.", "binding": "No atom of it is within bonding distance of the surface, and it has no ordinary hydrogen bond.", "pair_that_comes_nearest_to_a_bond_ang": {"adsorbate Cl to surface Si": 3.65}, "height_of_its_lowest_Cl_over_the_outermost_Si_ang": 3.2, "its_most_changed_bonds_free_and_adsorbed_ang": {"Si–Si": [[2.327, 2.354]], "Si–Cl": [[2.033, 2.036], [2.033, 2.036], [2.033, 2.036], [2.034, 2.035]]}, "largest_move_in_the_slab_but_for_H_ang": {"Co": 0.01}, "shortest_distance_to_its_periodic_images_ang": 6.41}, "parts_of_the_energy_eV": {"straining_the_slab": 0.0, "straining_the_adsorbate": 0.07, "between_its_periodic_images_without_the_slab": -0.01, "joining_the_two_in_those_shapes": -0.56}, "rVV10's_term_within_the_whole_eV": -0.44, "bader_charges_e": {"net_on_the_adsorbate's_atoms": -0.05}, "dipole_of_the_free_adsorbate_debye": 0.0, "work_function_clean_and_covered_eV": [5.33, 5.2], "structure": {"about": "In Å, from the slab's nearest atom, with z along the outward normal.", "cell_ang": [[11.259, 0.0, 0.0], [-5.629, 9.75, 0.0], [0.0, 0.0, 29.0]], "adsorbate": ["Si 1.90 -2.19 4.35", "Cl 4.79 -3.22 6.22", "Si 4.15 -2.87 4.32", "Cl 4.33 -4.59 3.24", "Cl 5.31 -1.43 3.48", "Cl 1.35 -1.75 6.26", "Cl 1.68 -0.52 3.21", "Cl 0.71 -3.67 3.63"], "nearest_atoms_of_the_slab": ["Si 0.00 0.00 0.00", "Si 5.63 -3.25 0.00", "Si 3.75 -6.50 0.01", "Si 1.88 -3.25 0.01", "Si 3.75 0.00 0.01", "Co 1.88 1.08 -0.65", "Co 5.63 -5.42 -0.66", "Si 7.51 0.00 0.02", "Si -1.87 -3.25 0.02", "Co 3.76 -2.17 -0.65"]}}, "as_the_other_functionals_relaxed_it": {"rev-vdW-DF2": {"lattice_longer_by_percent": 0.8, "distance_from_its_Cl_to_Si_ang": 3.64}, "vdW-DF2": {"lattice_longer_by_percent": 3.1, "distance_from_its_Cl_to_Si_ang": 3.82}}, "orbital_levels_from_the_vacuum_eV": {"about": "An empty level within 1.2 eV of the vacuum is left out.", "r²SCAN+rVV10": {"free_adsorbate": {"highest_filled": -7.79, "lowest_empty": -1.72}}}, "runs_below": "They are those on the slab with its adsorbate, and any that ran out of memory. The references' had like inputs, and are left out with their warnings. The first steps were stopped after six on purpose, which the DFT code can call a failure.", "run_times": ["relaxations with a learned potential, and not DFT (89 atoms): 29 s on one shared H100.", "search for poses with the learned potential PET-MAD-S 1.6.0 and D3 (89 atoms): 874 s on 16 vCPUs (AMD EPYC).", "r²SCAN+rVV10 first steps from several poses in the DFT code, 4 runs (89 atoms): 582 to 1,583 s each on 8 vCPUs (AMD EPYC, Intel Xeon).", "r²SCAN+rVV10 relaxation, 4 runs (89 atoms): 131 to 632 s each on 8 vCPUs (AMD EPYC).", "r²SCAN+rVV10 single point, 3 runs (89 atoms): 520 to 757 s each on 8 vCPUs (AMD EPYC, Intel Xeon).", "rev-vdW-DF2 relaxation, 2 runs (89 atoms): 141 to 871 s each on 8 vCPUs (AMD EPYC, Intel Xeon).", "rev-vdW-DF2 single point, 2 runs (89 atoms): 73 to 238 s each on 8 vCPUs (AMD EPYC, Intel Xeon).", "vdW-DF2 relaxation, 2 runs (89 atoms): 366 to 920 s each on 8 vCPUs (Intel Xeon).", "vdW-DF2 single point, 2 runs (89 atoms): 77 to 249 s each on 8 vCPUs (AMD EPYC, Intel Xeon)."]}